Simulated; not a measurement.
{"formula": "Co2Al9", "space_group": "P2_1/c", "property": "dilute substitutional solute", "of": {"solute": "Se"}, "method": {"name": "r²SCAN supercell, relaxed in a fixed cell and corrected for its strain", "program": "dft", "known_error": "In pure non-magnetic metals, plain r²SCAN missed 22 measured heats of solution by 0.13 eV on average and up to 0.5, 32 changes of volume by 0.6 Å³ and up to 3.8, with transition metals' the worst, and 18 bindings with a vacancy by 0.07 eV and up to 0.2, and all three heats at saturation were 0.3 to 0.7 eV too high; no compound was checked."}, "notes": ["One atom of Se took the place of one of Al or Co in a supercell of 88 atoms that repeats every 11.8 Å, and the atoms were relaxed in the fixed cell. Each of six unlike sites was calculated.", "An element's sites are numbered in the order in which the structure lists them."], "values": {"replaces": "Al", "site": ["Al", "4e", 0.4068, 0.0362, 0.267], "heat_of_solution_from_its_element_eV": 0.53, "chemical_potential_of_the_replaced_atom_for_that_heat_from_its_element_eV": -0.06, "heat_of_solution_at_saturation_eV": 2.17, "change_of_volume_Å3_per_solute_atom": 2.6}, "structure": {"cell": {"a": 6.144, "b": 6.234, "c": 8.473, "beta": 95.11}, "sites": [["Co", "4e", 0.2636, 0.1179, 0.8335], ["Al", "2a", 0, 0, 0], ["Al", "4e", 0.0874, 0.71, 0.2296], ["Al", "4e", 0.216, 0.1141, 0.5435], ["Al", "4e", 0.3905, 0.6915, 0.4972], ["Al", "4e", 0.4068, 0.0362, 0.267]], "relaxed_in": "r²SCAN", "starting_structure": "a calculated one from the Materials Project"}, "ground_state": {"method": "r²SCAN", "program": "dft", "energy_above_hull_meV_per_atom": 0, "magnetic_order": "none"}, "notes_on_the_results": {"notes": ["Its heat of solution on Al5 is 0.53 eV, counted from trigonal Se (space group P3_121). That is for the growth of the host that favours the solute most, with a chemical potential, counted from the element at 0 K, of −0.06 eV for Al, in equilibrium with solid CoAl₃ (structure by analogy). The heat would be 0.89 eV on Al4, 0.91 eV on Al2, 0.96 eV on Al3, 1.39 eV on Al1 and 1.59 eV on Co, in the growth that favours each. So those differences needn't be site preferences. The Se prefers the site of Al5 to that of Co by 1.34 eV where the host is grown poorest in Al, and the site of Al5 to that of Co by 1.00 eV where it is poorest in Co. At saturation the heat on Al5 is 2.17 eV, with chemical potentials, counted from the elements at 0 K, of −1.64 eV for Se and −0.06 eV for Al, in equilibrium with solid CoAl₃ (structure by analogy) and solid Al₇Se₁₀ (structure by analogy). That heat depends on how stable solid CoAl₃ and solid Al₇Se₁₀ really are, for which only a predicted structure was used. The higher the heat at saturation, the less dissolves.", "With the Se on Al5, relaxing moves the nearest atoms: 2 Co by 0.09 Å inwards on average; 6 Al by 0.01 to 0.17 Å outwards. The Se ends 0.33 Å off the site, and as nearest neighbours has 2 Co at 2.44 to 2.50 Å and 7 Al at 2.66 to 3.07 Å. By the cell's stress and the host's bulk modulus, each atom of Se would swell the crystal by 2.6 Å³, or 18% of a mean atom's volume. This state has no moments, and no run started with one on the solute.", "On Al4 the Se would change the volume by +3.6 Å³, and has 2 Co at 2.40 to 2.43 Å and 10 Al at 2.67 to 3.14 Å. On Al2 it would change the volume by +2.9 Å³, and has 2 Co at 2.42 to 2.47 Å and 7 Al at 2.69 to 3.09 Å. On Al3 it would change the volume by +3.5 Å³, and has 2 Co at 2.37 to 2.53 Å and 9 Al at 2.68 to 3.15 Å. On Al1 it would change the volume by +5.7 Å³, ends 0.68 Å off the site, and has 2 Co at 2.39 to 2.43 Å and 5 Al at 2.52 to 2.77 Å. On Co it would change the volume by +17.7 Å³, ends 0.89 Å off the site, and has 6 Al at 2.43 to 2.89 Å.", "No site between the atoms was calculated. Each cell was relaxed again after the Se had been pushed 0.3 Å off its place, so that no symmetry could hold it. That lowered the cell's energy by 0.25 eV for the lone Se on Al1, and the results above are for that form. A lower form may still have been missed. Zero-point motion and the entropy of vibrations are left out."]}, "run_times": {"this_property": ["Choice of a supercell: 2 s on 16 vCPUs (AMD EPYC).", "r²SCAN single point, 17 runs: from 18 s (22 atoms, 500 k-points) to 4.8 min (88 atoms, 5×5×5 k-mesh) on 16 vCPUs (AMD EPYC), summing to 38 min.", "r²SCAN relaxation in a fixed cell, 19 runs (88 atoms, 16 k-points): from 21 s (4 steps) to 98 s (9 steps) on 16 vCPUs (AMD EPYC), summing to 18 min.", "Together these used 15 vCPU-hours.", "Its runs, timed or not, include those on the perfect crystal, but not any shared ones behind its elements' energies and its competing phases."]}}